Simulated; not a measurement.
{"formula": "ZrSiO4", "space_group": "I4_1/amd", "property": "the elastic constants, and the bulk, shear and Young's moduli, in HSE06", "method": {"name": "small strains in HSE06, starting from the crystal as relaxed in HSE06", "program": "dft", "run_in": "HSE06", "as_run": ["The DFT code strained the relaxed crystal in HSE06. Its stresses are corrected for a coarse k-mesh by runs of r²SCAN."], "in_general": "The crystal is relaxed in HSE06, with D3 dispersion if its ground state is in HSE06+D3 or has layers, chains or molecules, and strained slightly along each independent direction, in its magnetic order. Each cell's atoms are relaxed on a coarse k-mesh, and r²SCAN's change of stress on a fine one corrects for that, except in magnetic, correlated or nearly gapless insulators. The moduli are Hill's means at 0 K. The DFT code relaxes the crystal and each strained cell's atoms, and gives the stresses. Our own scripts combine them and fit the constants."}, "notes": ["The DFT code strained the relaxed crystal in HSE06. Its stresses are corrected for a coarse k-mesh by runs of r²SCAN."], "values": {"bulk_modulus_in_HSE06_in_GPa": 228, "shear_modulus_in_HSE06_in_GPa": 107, "Young's_modulus_in_HSE06_in_GPa": 278}, "structure": {"origin_choice": 2, "cell": {"a": 6.615, "c": 5.969}, "sites": [["Zr", "4a", 0, 0.75, 0.125], ["Si", "4b", 0, 0.25, 0.375], ["O", "16h", 0, 0.0662, 0.1952]], "relaxed_in": "HSE06", "starting_structure": "a measured one from the Crystallography Open Database"}, "notes_on_the_results": {"notes": ["Elastic constants in GPa (atoms relaxed under strains of about 1%, x along a and y in the plane of a and b): C₁₁ = 416, C₁₂ = 66.3, C₁₃ = 156, C₃₃ = 491, C₄₄ = 111, C₆₆ = 49.7.", "A polycrystal, by Hill's mean: bulk modulus 228 GPa, shear modulus 107 GPa, Young's modulus 278 GPa, Poisson's ratio 0.30.", "Held at the hybrid's lattice and not its own, and with its atoms relaxed, r²SCAN gives a bulk modulus of 232 GPa and a shear modulus of 108 GPa."]}, "run_times": {"this_calculation": ["r²SCAN relaxation in a fixed cell for the elastic constants, 3 runs (12 atoms, 144 k-points, 5 steps): 14 to 54 s each on 4 vCPUs (Intel Xeon), summing to 99 s.", "r²SCAN relaxation in a fixed cell for the elastic constants, 2 runs (12 atoms, 144 k-points): 34 s (7 steps) and 36 s (8 steps) on 16 vCPUs (Intel Xeon).", "HSE06 relaxation in a fixed cell for the elastic constants, 4 runs (12 atoms, 3×3×3 k-mesh): from 18 s (3 steps) to 1.9 min (6 steps) on 16 vCPUs, summing to 4.3 min.", "r²SCAN single point for the elastic constants, 8 runs (12 atoms): from 2 s (3×3×3 k-mesh) to 7 s (144 k-points) on 4 vCPUs (Intel Xeon), summing to 34 s.", "Together these used 97 vCPU-minutes."]}}